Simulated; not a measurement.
{"formula": "Ni5SnTe2", "space_group": "I4/mmm", "property": "optical response and colour of a metal", "method": {"name": "r²SCAN+rVV10", "program": "dft", "known_error": "In our tests on 21 metals, its reflectance near 633 nm missed the measured one by 4 percentage points in the median, but by 19 to 28 in copper, TiN and AuAl₂, and in an earlier test by 38 in VN."}, "notes": ["The spectrum is that of independent particles, without local fields or spin–orbit coupling. The free electrons' damping isn't calculated, but taken as 0.1 eV. The transitions between bands are smeared by 0.1 eV, and their lifetimes, which would smooth peaks and dips, are left out.", "A reflectance is a flat surface's at normal incidence, and the colour is that of its mirror reflection in daylight. They and ε are means over polarisations. The film is free-standing and has that mean ε, and the sunlight is AM1.5G. The sphere is far smaller than the wavelength, and a value for a range is a mean over photon energy.", "These are the figures of the magnetic order that is given, and can change much with that order. The plasma energy and colour can be far off if the moments are false. Local fields would change ε most for light polarised perpendicular to its layers.", "The lowest plasmon is taken as the first energy at which ε₁ rises through zero with an ε₂ under 2, or under 5 if that zero is sharp. The strongest peak of energy loss can lie far higher. Over 8 eV ε₁ often grazes zero, so the plasmon can be many eV wide, and another zero could have counted. Its energy hasn't been tested against measurement."], "caution": "The crystal's structure or ground state is in some doubt; see the notes after the results.", "structure": {"cell": {"a": 3.725, "c": 19.387}, "sites": [["Ni", "2a", 0, 0, 0], ["Ni", "8g", 0, 0.5, 0.0928], ["Sn", "2b", 0, 0, 0.5], ["Te", "4e", 0, 0, 0.1773]], "relaxed_in": "r²SCAN+rVV10", "starting_structure": "a calculated one from the Alexandria database"}, "values": {"unscreened_plasma_energy_of_free_electrons_eV": 3.14, "least_unscreened_plasma_energy_over_polarisations_eV": 0.99, "polarisation_of_plasmon_and_onset": "across c", "lowest_plasmon_eV": 17.19, "interband_onset_eV": null, "reflectance_percent": {"450 nm": 52, "550 nm": 60, "633 nm": 64, "650 nm": 65}, "permittivity_at_633_nm": {"ε1": -9.4, "ε2": 19}, "interband_ε2": {"0.5 eV": 41, "0.75 eV": 42, "1 eV": 39, "1.25 eV": 40, "1.5 eV": 29, "2 eV": 18, "3 eV": 5.6, "5 eV": 6.6}, "plasmonic_quality_−ε1/ε2_at_633_nm": 0.49, "colour_CIELAB": {"L*": 82, "a*": 0, "b*": 9, "C*": 9}, "sunlight_absorbed_by_an_opaque_piece_percent": 40, "daylight_through_a_10_nm_film_percent": 30, "width_of_hyperbolic_range_eV": 0.0, "absorption_of_a_small_sphere_in_water_um2_per_um3": {"400 to 700 nm": 26, "700 to 1350 nm": 4.0}, "mean_interband_ε2_from_800_to_2500_nm": 38}, "ground_state": {"method": "r²SCAN+rVV10", "program": "dft", "energy_above_hull_meV_per_atom": 0, "magnetic_order": "antiferromagnetic", "kind_of_order_is_decided_in_this_method": false}, "notes_on_the_results": {"notes": ["The free electrons' plasma energy is 3.14 eV (3.8 across c and 1.0 along c). The plasmon is given for light polarised across c, where the crystal conducts best. That polarisation's ε₁ first rises through zero at 0.57 eV, but with an ε₂ of 39 that is too damped to count as a plasmon. The lowest zero that is sharp, or has little loss, is the plasmon at 17.19 eV.", "Up to 8 eV, the mean ε₂ of the transitions between bands has local peaks of 46 at 1.1 eV and 8.1 at 4.1 eV. For light polarised across c, the ε₂ of the transitions between bands is already over 1 at 0.3 eV, the lowest energy that is looked at, so no onset is given. A clear window, in which it stays under 1 just above the plasmon, is looked for only where the plasmon lies under 5 eV.", "Between 0.5 and 5 eV, a small sphere of it in water absorbs with its most prominent peak at 3.12 eV, where its cross-section for each volume is 51 μm² per μm³ and ε is −2.3 + 5.0i for the polarisation that absorbs most. The sphere's plasmon needs ε₁ near −3.5 and a small ε₂.", "From 1.11 eV to 1.74 eV, ε₁ is negative for one polarisation and positive for another, and that is the widest of several such stretches. But to count as hyperbolic it has to be larger in size than ε₂ in both, and no such range is 0.05 eV wide. Within that stretch it comes nearest at 1.29 eV, where ε is −15 + 38i across c and 15 + 36i along c.", "The remaining notes are on the crystal's structure and ground state.", "The magnetic order is undecided, since the lowest states are too close to rank with confidence. Only some starts reach its moments, and DFT often gives such a metal moments that the real one lacks, so this one's may not be real."]}, "run_times": {"this_property": ["r²SCAN+rVV10 single point with independent-particle optics (8 atoms, 675 k-points, 66 empty bands, spin-polarised): 13 min on 16 vCPUs (AMD EPYC)."]}}